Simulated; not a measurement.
{"formula": "Zn5GaAl2", "space_group": "Immm", "property": "Bader charges", "method": {"name": "r²SCAN, with Bader's analysis of the density", "program": "our DFT code", "known_error": "In our tests on over 100 crystals, our DFT code's and VASP's mean charges of an element differed by 0.01 e in the median, and by about 0.3 e at most, in perchlorates, where our DFT code's match a calculation with all the electrons."}, "notes": ["Sites are numbered by element in the order of the structure's list, and are given only where an element's atoms differ by 0.05 e or more.", "A Bader charge is not an oxidation state: in a salt it's usually smaller, and in an alloy it also counts how the atoms share the space.", "Our own script averages the atoms' charges, and gives any maximum of the density on a bond between two like atoms of a non-metal or metalloid to those atoms.", "Electrons between the atoms, as in an electride, count as an atom's unless the density has a maximum there."], "values": {"mean_charges_e": {"Zn": -0.18, "Ga": -0.38, "Al": 0.64}, "charges_of_unlike_sites_e": {"Zn1": -0.12, "Zn2": -0.2}, "mean_basin_volumes_Å3": {"Zn": 16.1, "Ga": 19.9, "Al": 13.1}}, "structure": {"cell": {"a": 2.949, "b": 8.568, "c": 10.041}, "sites": [["Zn", "2a", 0, 0, 0], ["Zn", "8l", 0, 0.2861, 0.3675], ["Ga", "2d", 0.5, 0, 0.5], ["Al", "4i", 0, 0, 0.2713]], "relaxed_in": "r²SCAN", "starting_structure": "a calculated one from the Alexandria database"}, "ground_state": {"method": "r²SCAN", "program": "our DFT code", "energy_above_hull_meV_per_atom": 118, "magnetic_order": "none"}, "run_times": {"this_property": ["Our DFT code, r²SCAN single point with Bader charges (8 atoms, 768 k-points): 48 s on 4 vCPUs (Intel Xeon)."]}}